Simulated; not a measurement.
{"formula": "Rb2YScTe4", "space_group": "P2/m", "property": "point defect", "of": {"defect": "F on Te's site", "site": ["Te", "2m", 0.2433, 0, 0.6993]}, "method": {"name": "r²SCAN+rVV10 supercell at one k-point, searched from several starting structures in PBEsol, corrected for its size, and set against HSE06's band edges", "program": "VASP 6.6.1, with our DFT code for the band edges and the permittivity, and pydefect 0.10.1 for the correction"}, "notes": ["Charges from +1 to −1 were calculated, in a supercell of 48 atoms whose images lie 9.8 Å apart. There, at one mean-value k-point, away from Γ, VASP relaxed eleven defect structures with PBEsol, and then, with r²SCAN+rVV10, the best at each charge that the defect held. A relaxation stops, often at its first step in the second functional, once it is predicted to gain under 4 meV more in the first or 8 meV in the second, and that gain is counted. One that runs out of steps may have up to 50 meV left. The size correction (after Kumagai and Oba) uses a static permittivity of 7.7 to 15.2 by axis. Of two sites it is on the one that is lowest at a charge of +1, by 0.13 eV in PBEsol. Its other charges were started only there, and on another site its levels may differ.", "Only the nearest neighbours are listed, so longer bonds may be left out.", "The remaining notes are on the crystal's structure and ground state.", "The gap in r²SCAN+rVV10 is typically 20 to 30% too narrow, by our tests.", "With spin–orbit coupling a gap in r²SCAN+rVV10 is usually too narrow, so it needn't be nearer the real one than the gap without."], "caution": "Some of these results are doubtful; see the notes after them.", "values": {"host_band_gap_eV": 1.76, "stable_charges": [1, 0], "transition_levels": [{"charges": "+1/0", "above_valence_band_eV": 1.7, "below_conduction_band_eV": 0.06, "kind": "shallow donor"}], "formation_energy_with_fermi_level_at_valence_band_top_eV": {"+1": -0.33, "0": 1.37}, "formation_energy_with_fermi_level_in_mid_gap_eV": 0.55, "growth_for_these_energies": {"favours_the_defect": "most", "chemical_potentials_from_elements_at_0_K_eV": {"F": -5.8, "Te": -2.68}, "in_equilibrium_with": ["the phases into which the crystal would decompose, in its place", "solid RbScTe₂ (structure by analogy)", "solid RbYTe₂ (structure by analogy)", "solid Rb₂Te from the Materials Project", "solid Sc₂Te from the Materials Project", "solid RbY₃F₁₀"]}}, "structure": {"cell": {"a": 7.622, "b": 4.396, "c": 8.789, "beta": 106.77}, "sites": [["Rb", "1a", 0, 0, 0], ["Rb", "1e", 0.5, 0.5, 0], ["Y", "1f", 0, 0.5, 0.5], ["Sc", "1g", 0.5, 0, 0.5], ["Te", "2m", 0.2433, 0, 0.6993], ["Te", "2n", 0.2786, 0.5, 0.306]], "relaxed_in": "r²SCAN+rVV10", "starting_structure": "a calculated one from the Alexandria database"}, "ground_state": {"method": "r²SCAN+rVV10", "program": "our DFT code", "energy_above_hull_meV_per_atom": 8, "magnetic_order": "none"}, "notes_on_the_results": {"notes": ["Aligned by the mean electrostatic potential, HSE06's valence-band top lies 0.20 eV below r²SCAN+rVV10's, and its conduction-band bottom 0.25 eV above r²SCAN+rVV10's, whose gap is 1.31 eV with the supercell's settings. These values leave out spin–orbit coupling, which narrows the ground state's gap by 0.29 eV. Unless it is said below, a deep level stays put while those edges move, so its depth changes by that edge's shift.", "The level (+1/0) is shallow: no deeper state of its electron was found by a search that began in PBEsol, and a hydrogen-like model with a calculated band mass of 0.62 free-electron masses binds it by roughly 0.059 eV.", "At a charge of +1, it has 2 Y at 2.27 Å and 1 Rb at 3.48 Å, where Te had 1 Sc at 2.98 Å, 2 Y at 3.08 Å and 3 Rb at 3.56 to 3.64 Å (of which 2 Rb are now 4.45 Å away and 1 Sc is now 3.90 Å away), and lies 1.1 Å off the site.", "These energies put the crystal 8 meV per atom above its competing phases of other formulas, which is within the functional's error, so it is taken as level with them, which narrows the chemical potentials' range or fixes them.", "At a charge of −1 the extra electrons spread widely from each of the search's usual starting structures that settled in PBEsol, whose conduction band lies too low. So four distorted starting structures were relaxed again at a k-point where that band lies 0.18 eV higher. None gave a settled structure with those electrons localised in the gap. A DX centre isn't ruled out.", "F₂ is taken as no richer than at 1000 K and 1 bar, and all else is at 0 K. With the Fermi level less than 0.33 eV above the valence-band top its energy is below zero, so it would form until it had pushed the Fermi level back."], "on_the_method": {"known_error": "Twenty donors' levels were 0.15 eV from measured ones on average, but the seven deeper than 0.1 eV were 0.4 off and the worst 1.4; formation energies were 0.5 eV off for Schottky and Frenkel pairs, nearly all in halides, and a like calculation of neutral oxygen vacancies was 0.8 eV off."}}, "run_times": {"this_property": ["Our DFT code, r²SCAN single point, 2 runs (8 atoms): 12 s (36 k-points) and 16 s (140 k-points) on 4 vCPUs (Intel Xeon).", "Our DFT code, r²SCAN single point with band energies (8 atoms, 36 k-points, bands at 96 k-points): 5 s on 16 vCPUs (AMD EPYC).", "Our DFT code, r²SCAN single point with band energies, 2 runs (8 atoms): 12 s (36 k-points, bands at 21 k-points) and 15 s (72 k-points, bands at 4 k-points) on 4 vCPUs (Intel Xeon).", "Our DFT code, HSE06 single point with band energies (8 atoms, 48 k-points, bands at 2 k-points): 2.4 min on 16 vCPUs (Intel Xeon).", "Our DFT code, r²SCAN DFPT Γ-point phonons, permittivity and Born charges with their ground state (8 atoms, 80 k-points, further k-points of its own for the field's response): 43 s on 16 vCPUs (AMD EPYC).", "pydefect, finite-size charge corrections, 11 runs: 2 to 5 s each on 4 vCPUs (AMD EPYC), summing to 43 s.", "Its runs, timed or not, include those on the perfect crystal, and any on an element, but not those behind its hull of competing phases."]}}